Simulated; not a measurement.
{"formula": "LaN", "space_group": "Fm-3m", "property": "Seebeck coefficient against doping and temperature", "of": {"carriers": "electrons"}, "method": {"name": "Boltzmann equation at a constant relaxation time, on HSE06's bands with spin–orbit coupling, as our own script fitted them to its levels and r²SCAN's", "program": "The DFT code and BoltzTraP2 26.3.1", "known_error": "In our tests on five undoped semimetals at 300 K, it had the wrong sign in two, and missed the measured coefficients by 8 to 79 μV/K, while it gave another, Fe₂VAl, a false gap of about 1 eV. In later tests with the DFT code on ScAs and WSi₂, whose bands overlap by over 1 eV, it had the right signs, and missed their small coefficients by up to 7 μV/K. In our tests on 16 doped crystals with gaps under 1 eV in r²SCAN, it missed 66 measured coefficients by 20 μV/K in the median, and nine in ten by under 70."}, "notes": ["BoltzTraP2 interpolated the bands from 153 k-points that symmetry leaves distinct, and misses further points near the edges by about 1 meV.", "Each mass is that of one parabolic band with as many electrons and the same conductivity or Seebeck coefficient. Those are of the electrons alone, and count the undoped crystal's own among them.", "While one sign of carrier conducts, the coefficient depends on how the relaxation time changes with energy, and not on its length. The second set of values has scattering in proportion to the density of states, which in doped crystals missed measurements by more, nearly always falling short, and sometimes had the wrong sign.", "The highest power factor is sought among the dopings of 10¹⁷ to 10²¹ per cm³ that give the coefficient the carriers' own sign, and leave the Fermi level within 0.5 eV of the gap.", "Doping only moves the Fermi level in the static crystal's bands, which is crude at 10²¹ per cm³. Phonon drag and polarons are left out, and whether the crystal can be so doped or so heated isn't calculated.", "The remaining notes are on the crystal's structure and ground state.", "A real form can lie above another if it is made at high pressure or temperature. DFT can also misrank two forms, as r²SCAN puts rutile above anatase, and hcp Co above bcc."], "caution": "Some of these results are doubtful; see the notes after them.", "values": {"net_doping_per_cm3": [1e+18, 1e+19, 1e+20, 1e+21], "seebeck_coefficient_microvolt_per_K": {"300 K": [-448, -254, -94, -25], "600 K": [-525, -344, -162, -49], "900 K": [-239, -366, -210, -73]}, "seebeck_coefficient_with_scattering_by_density_of_states_microvolt_per_K": {"300 K": [-395, -205, -61, -12], "600 K": [-482, -291, -116, -25], "900 K": [-387, -334, -159, -39]}, "conductivity_over_relaxation_time_1e18_per_ohm_m_s": {"300 K": [0.11, 1.1, 9.8, 76], "600 K": [0.1, 0.98, 9.4, 76], "900 K": [0.37, 1.0, 8.9, 75]}, "undoped_seebeck_coefficient_microvolt_per_K": {"600 K": -256, "900 K": -171}, "undoped_seebeck_coefficient_with_scattering_by_density_of_states_microvolt_per_K": {"600 K": -518, "900 K": -380}, "undoped_conductivity_over_relaxation_time_1e18_per_ohm_m_s": {"600 K": 0.021, "900 K": 0.34}, "undoped_carriers_of_each_sign_per_cm3": {"600 K": 1.5e+17, "900 K": 2.6e+18}, "fermi_level_above_the_conduction_band_bottom_eV": {"300 K": [-0.07, -0.01, 0.1, 0.43], "600 K": [-0.2, -0.07, 0.08, 0.42], "900 K": [-0.26, -0.16, 0.04, 0.41]}, "conductivity_mass_in_electron_masses": {"300 K": [0.27, 0.27, 0.29, 0.37], "600 K": [0.29, 0.29, 0.3, 0.37], "900 K": [0.3, 0.31, 0.32, 0.38]}, "seebeck_mass_in_electron_masses": {"300 K": [0.7, 0.7, 0.72, 0.83], "600 K": [0.72, 0.72, 0.74, 0.83], "900 K": [0.74, 0.74, 0.76, 0.83]}, "highest_power_factor_over_relaxation_time_1e10_W_per_m_K2_s": {"300 K": 9.2, "600 K": 25, "900 K": 45}, "doping_at_that_power_factor_per_cm3": {"300 K": 5e+19, "600 K": 1e+20, "900 K": 3e+20}, "seebeck_coefficient_at_that_power_factor_microvolt_per_K": {"300 K": -132, "600 K": -137, "900 K": -135}, "gap_of_these_bands_eV": 0.65}, "structure": {"cell": {"a": 5.305}, "sites": [["La", "4a", 0, 0, 0], ["N", "4b", 0.5, 0.5, 0.5]], "relaxed_in": "r²SCAN", "starting_structure": "a measured one from the Crystallography Open Database"}, "ground_state": {"method": "r²SCAN", "program": "dft", "energy_above_hull_meV_per_atom": 12, "magnetic_order": "none"}, "notes_on_the_results": {"notes": ["The bands are r²SCAN's, corrected by a fit to HSE06's own levels at 84 k-points. Near the edges the fit misses a point that is left out of it by about 13 meV, on average.", "The bands have a gap of 0.65 eV, against a gap of 0.12 eV in r²SCAN with spin–orbit coupling. HSE06 places f bands only roughly, so these results would be unreliable if the narrow f bands of La lay near a band edge, which this calculation doesn't tell.", "Within 0.3 eV of their bottom, the conduction bands have minima at X (3 valleys). Near the valence band's top the fit misses one of HSE06's own levels by 47 meV. Valleys with a barrier of under 15 meV between them count as one.", "The undoped crystal's own electrons and holes change the coefficient by 10 μV/K or more up to 10¹⁸ per cm³ at 600 K and up to 10¹⁹ at 900 K, and the second set's often at heavier doping and lower temperature too. Those values hang on the gap, and on giving electrons and holes the same relaxation time.", "The undoped values hang on the gap, and the coefficient above all on the assumption that electrons and holes have the same relaxation time. At 300 K the gap is too wide for the sums to give them.", "The remaining notes are on the crystal's structure and ground state.", "The crystal lies 12 meV per atom above another structure of this formula, one from our own calculations in space group I4mm.", "In r²SCAN, a gap as narrow as this crystal's is often half the real one, or less."]}, "run_times": {"this_property": ["r²SCAN+SOC single point with band energies, 7 runs (2 atoms, 8×8×8 k-mesh): from 6 s (bands at 16 k-points) to 8 s (bands at 63 k-points) on 4 vCPUs (AMD EPYC), summing to 47 s.", "Gaussian-process model of a hybrid's correction to the bands, 4 runs: 1 to 2 s each on 4 vCPUs (AMD EPYC), summing to 5 s.", "HSE06+SOC single point with band energies, 3 runs (2 atoms, 6×6×6 k-mesh, light settings): from 15 s to 19 s (both of those: bands at 20 k-points) on 16 vCPUs (AMD EPYC), summing to 50 s.", "BoltzTraP2, band interpolation and Boltzmann transport (2 atoms, 4 bands, 153 irreducible k-points): 19 s on 4 vCPUs (AMD EPYC).", "BoltzTraP2, band interpolation and search for valleys (2 atoms, 4 bands, 153 irreducible k-points): 22 s on 4 vCPUs (AMD EPYC).", "Together these used 20 vCPU-minutes."]}}